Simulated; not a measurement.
{"formula": "Pu3SnH", "space_group": "Pm-3m", "property": "Mössbauer parameters", "of": {"nucleus": "119Sn"}, "method": {"name": "r²SCAN", "program": "dft", "known_error": "In our tests its isomer shifts missed 27 measured ones by 0.12 mm/s on average, and its splittings were typically a quarter off, and too large for tin(II)."}, "notes": ["The parameters are for atoms at rest. Velocities are for the γ ray of 23.87 keV.", "The hyperfine field rests on the calculated magnetic order, leaves out its orbital and dipolar parts, and isn't given as a value. At Sb in Pd₂MnSb it was 15% too large (Phys. Rev. C 13, OSTI 7362589).", "The isomer shift is against CaSnO₃ or SnO₂, from the density at the nucleus by a straight line that is fitted to the measured shifts of 27 sites. How well it ranks similar crystals hasn't been tested.", "The values leave out spin–orbit coupling.", "The remaining notes are on the crystal's structure and ground state.", "A partly filled 5f shell has several states in r²SCAN, and a calculation can end in one that is up to 0.1 eV per atom above the lowest, with another gap and another ranking of the magnetic orders. In our tests, r²SCAN's volumes for metals with moments on plutonium ran from 6% too small to 10% too large.", "The ground state's moments on plutonium are the spins alone, without the orbital moments that spin–orbit coupling brings. The real moments on plutonium, and their order, may be quite different, and in many such metals they vanish.", "DFT can miss strong correlation in the 5f bands of plutonium, so the real states at the Fermi level may be quite different.", "r²SCAN can give a metal moments that are too large, or that the real one lacks, and can choose the wrong order."], "caution": "The crystal's structure or ground state is in some doubt; see the notes after the results.", "structure": {"cell": {"a": 4.839}, "sites": [["Pu", "3c", 0, 0.5, 0.5], ["Sn", "1a", 0, 0, 0], ["H", "1b", 0.5, 0.5, 0.5]], "relaxed_in": "r²SCAN", "starting_structure": "a calculated one from the Alexandria database"}, "values": {"sites": {"Sn": {"isomer_shift_mm_per_s": 1.69, "quadrupole_splitting_mm_per_s": 0, "contact_hyperfine_field_T": null}}}, "ground_state": {"method": "r²SCAN", "program": "dft", "energy_above_hull_meV_per_atom": 0, "magnetic_order": "ferromagnetic"}, "notes_on_the_results": {"notes": ["At Sn the calculation gives a contact hyperfine field of −62.1 T, counted as positive along the crystal's net spin moment.", "By Löwdin's projections, Sn's valence shell holds 1.11 s and 2.64 p electrons. These counts move charge from anions to cations, so they compare only between sites with like neighbours, and to about 0.03 electron. In a few test crystals an s electron was worth about +3.6 mm/s of shift, and a p electron −0.4.", "The remaining notes are on the crystal's structure and ground state.", "Spin–orbit coupling takes the ground state's density of states at the Fermi level from 2.41 to 1.05 per eV per atom. So large a change may come from a sharp peak, and is then unreliable."]}, "run_times": {"this_property": ["r²SCAN single point with electric field gradients, 2 runs (5 atoms, spin-polarised): 2.0 min (13×13×13 k-mesh) and 2.5 min (3,456 k-points) on 4 vCPUs (Intel Xeon).", "r²SCAN single point (5 atoms, 864 k-points, spin-polarised): 50 s on 4 vCPUs (Intel Xeon).", "Together these used 21 vCPU-minutes."]}}